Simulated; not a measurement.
{"material": "amorphous Zn₅₈Ga₄₂ oxide", "family": "amorphous oxide semiconductors", "design": {"base": "Zn", "second": "Ga", "second_percent": 42, "third": null, "third_percent": 0, "fourth": null, "fourth_percent": 0}, "nominal_atomic_percent": {"Ga": 19.0, "O": 54.75, "Zn": 26.24}, "method": "The learned potential PET-MAD-S 1.6 cooled 6 melts of about 102 atoms (starting temperature 2800 to 3100 K) at 62 to 69 K/ps, with its pressure corrected to DFT's, to 45% of their starting temperature, and then to 300 K in a few ps. r²SCAN+rVV10 then relaxed each glass's atoms and volume at 0 K. Springs kept the hot anions from pairing. So fast a quench leaves more disorder than a real glass has, and the composition may really crystallise or unmix. VASP then calculated the cells in r²SCAN+rVV10 at one k-point, without spin. A cell counts as relaxed if no force is over 0.15 eV/Å. A learned potential proposes how the ions follow a strain or a field, and directions in which it slides are pinned. That can leave one cell's modulus a fifth too high. The moduli are Voigt's averages, an upper bound. Neighbours are counted within 1.32 times the cation's usual distance to its three nearest anions, and their means are over the cations. The mean bond length averages each kind of bond's median. The formation energy is from the elements' crystals and molecules, whose runs had their own cutoff and k-meshes, with no correction. The electrons' responses are plain r²SCAN's. ε∞ is from our DFT code, by perturbation theory on a 3×3×3 mesh, with the cells as VASP had relaxed them. The ions' part of κ is VASP's, with Born charges from a finite field at one k-point. The spectrum is VASP's, of independent electrons on a 3×3×3 mesh, with the empty bands raised by HSE06's shift. Tauc's line is fitted where α is 30,000 to 200,000 per cm, and no gap is given where it ends well below the cells' lowest transitions. The index is at 633 nm, from our DFT code's ε∞, with that spectrum's dispersion.", "check_against_measurements": {"summary": "Against measurements on dense films and bulk glasses of oxides and oxynitrides, this method's mean error, and its root-mean-square error in a change, were: density 1% low and 5% (45 cases); Young's modulus 18% low and 21% (29 cases); index 1% high and 3% (34 cases); dielectric constant κ 3% low and 37% (76 cases); Tauc gap 13% low and 23% (31 cases, and 1 with no value). Over amorphous materials of all sorts, they were 1% high and 2% for 50 bond lengths, and 1% high and 13% for 53 coordination numbers. No formation energy or thermal conductivity was compared. Those cases had ε∞ from VASP's finite field at one k-point, so the index and κ with our DFT code's ε∞ haven't been compared with measurements.", "properties": {"density": {"bar": "met", "least_change_taken_as_resolved": "12%"}, "Young's modulus": {"bar": "missed, with an error in a change of 21% (23% among films), against a bar of 11% and 64% for predicting no change", "least_change_taken_as_resolved": "26%"}, "refractive index": {"bar": "missed, with an error in a change of 4.1% among films, against a bar of 3.5% and 19% for predicting no change", "least_change_taken_as_resolved": "7%"}, "dielectric constant κ": {"bar": "missed, with an error in a change of 37% (45% among films), against a bar of 15% and 90% for predicting no change", "least_change_taken_as_resolved": "57%"}, "mean bond length": {"bar": "missed, with an error in a change of 2.7% among films, against a bar of 2% and 22% for predicting no change", "least_change_taken_as_resolved": "4%"}, "mean coordination number": {"bar": "missed, with an error in a change of 13% (15% among films), against a bar of 10% and 69% for predicting no change", "least_change_taken_as_resolved": "17%"}}}, "density_g_per_cm3": {"mean": 5.33, "standard_error": 0.06, "cells": 6}, "youngs_modulus_gpa": {"mean": 91.928, "standard_error": 4.045, "cells": 6}, "refractive_index": {"mean": 2.0, "standard_error": 0.015, "cells": 4}, "static_dielectric_constant": {"mean": 12.672, "standard_error": 0.583, "cells": 4}, "mean_coordination": {"mean": 4.315, "standard_error": 0.046, "cells": 6}, "mean_bond_length_angstrom": {"mean": 1.943, "standard_error": 0.005, "cells": 6}, "formation_energy_ev_per_atom": {"mean": -1.758, "standard_error": 0.006, "cells": 6}, "reuss_lower_bound_on_youngs_modulus_gpa": 81.953, "neighbours": {"Ga": {"O": {"number": 4.379, "median_distance_angstrom": 1.875}}, "O": {"Ga": {"number": 1.521, "median_distance_angstrom": 1.875}, "Zn": {"number": 2.045, "median_distance_angstrom": 1.992}}, "Zn": {"O": {"number": 4.269, "median_distance_angstrom": 1.992}}}, "notes_on_the_results": {"remarks": ["HSE06's highest filled and lowest empty levels at Γ, which may be a defect's, lie 2.48, 2.94, 2.66, 2.87 eV apart in the cells. It puts the six levels on each side of the gap 1.29 eV further apart, on average, than r²SCAN does.", "No Tauc gap is given, since the fitted line ends below the cells' lowest transitions.", "The cells' own indices are 2.038, 1.989, 1.969, 2.005, and those cells' mean density is 5.338 g/cm³."]}, "run_times": ["r²SCAN response to a field in our DFT code, 4 runs (97 to 104 atoms): 25 to 32 s each on one H100."]}